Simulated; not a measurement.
{"formula": "Ti2FeRh", "space_group": "Fm-3m", "property": "plasma frequency and Fermi velocity", "method": {"name": "r²SCAN", "program": "The DFT code and BoltzTraP2 26.3.1", "known_error": "In our tests on 28 metals, its plasma frequencies missed the measured ones by 13% in the median and were mostly too high, most of all in the magnets Fe and FeSn, at 1.7 and 2.6 times the measured."}, "notes": ["BoltzTraP2 interpolated the bands from 286 irreducible k-points. The sums over the Fermi surface are at 300 K, without spin–orbit coupling. The plasma frequency is Drude's, unscreened. All electrons are taken to have one mean free path λ, which isn't calculated. Correlations that make electrons heavier are left out.", "These are the figures of the magnetic order that is given, and can change much with that order.", "The remaining notes are on the crystal's structure and ground state.", "r²SCAN puts the magnetic metals Cr, Fe and Co too low in energy beside many of their compounds, so one that has been made can seem unstable, most of all where that element is among its competing phases.", "r²SCAN can give a metal moments that are too large, or that the real one lacks, and can choose the wrong order."], "structure": {"cell": {"a": 6.094}, "sites": [["Ti", "8c", 0.25, 0.25, 0.25], ["Fe", "4a", 0, 0, 0], ["Rh", "4b", 0.5, 0.5, 0.5]], "relaxed_in": "r²SCAN", "starting_structure": "a calculated one from the Alexandria database"}, "values": {"plasma_frequency_eV": 4.57, "rms_fermi_velocity_1e5_m_per_s": 4.45, "resistivity_times_mean_free_path_1e-16_ohm_m2": 10.8, "spin_polarisation_of_current_percent": 53}, "ground_state": {"method": "r²SCAN", "program": "dft", "energy_above_hull_meV_per_atom": 34, "magnetic_order": "ferromagnetic"}, "notes_on_the_results": {"notes": ["The mean plasma frequency is 4.00 eV for the majority spin and 2.22 eV for the minority spin, which add in squares. In these sums the two spins have 0.42 and 0.16 states per eV and atom, with root-mean-square velocities of 4.56 and 4.14 × 10⁵ m/s. With one relaxation time, the current's spin polarisation is 53%, in favour of the majority spin.", "The remaining notes are on the crystal's structure and ground state.", "The crystal lies 34 meV per atom above another structure of this formula, one from Alexandria in space group P4/mmm."]}, "run_times": {"this_property": ["r²SCAN single point with band energies, 5 runs (4 atoms, 16×16×16 k-mesh, spin-polarised): from 13 s (bands at 120 k-points) to 24 s (bands at 286 k-points) on 4 vCPUs, summing to 96 s.", "BoltzTraP2, band interpolation and Boltzmann transport, 3 runs (4 atoms, 8 bands): from 10 s (56 irreducible k-points) to 12 s (286 irreducible k-points) on 4 vCPUs (Intel Xeon), summing to 32 s.", "Together these used 8.5 vCPU-minutes."]}}